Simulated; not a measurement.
{"step": "cyclo[C(CH2CH3)CH2CH2CH2CH2]* → cyclo[C(CH2CH3)CH2CH2CH2CH]* + H*", "face": "Ir(111)", "about": "Part of a network of reactions for the thermal atomic layer deposition of Ir on itself. The slab was cut from the crystal at rev-vdW-DF2's lattice (a = 3.859 Å), and is 11.1 Å thick, with its lowest 67% of atoms held. In rev-vdW-DF2's tests of this slab with Cl, CO and an adatom, a finer k-mesh than the energies' moved an energy of adsorption by up to 0.02 eV (1.0%), a wider cell (where the site was the same) by 0.05 eV (2.3%), and more held layers by 0.06 eV (2.9%), where the percentages are of those energies' mean size.", "method": "Plane-wave PAW DFT in our DFT code. rev-vdW-DF2 made the structures and vibrations, from starts that learned potentials proposed, and r²SCAN+rVV10, optB88-vdW and RPBE are single points on those structures. optB88-vdW is close kin to rev-vdW-DF2, so their agreement shows little, and RPBE has no dispersion, so it binds large fragments too weakly. A star marks what is adsorbed. Each fragment is alone in its cell on a clean face, where a film that grows is crowded and rough. Energies are electronic, with no zero-point energy unless they say so. The slab is Ir96, with its lowest 64 atoms held, in a cell of 1.03 nm² by 30 Å, with a dipole correction. Its k-mesh is 2×2 shifted for structures and 3×3 shifted for energies, which are extrapolated from a Gaussian smearing of 0.2 eV. Each energy had a search for lower electronic states. rev-vdW-DF2's also tested for a magnet, and the other methods have spin only where it found one. Wavenumbers are with the slab held still, so by the reduced mass the stretch of a bond to one of its atoms is too low, by up to about half where that atom is much the lighter. Reactants and products are each at their lowest found, and apart, from runs that aren't among those timed here. Atoms count as bonded within 1.22 times the sum of their covalent radii plus 0.1 Å, and hollows of different stacking aren't told apart.", "search": "The learned potential PET-MAD began 18 scans and 40 guesses with the bonds half made, and refined the lowest, which it also tried at 24 other places. DFT tried 3 of the lowest paths, and a lower one may exist. Moves between sites and conformers are taken to be faster than the step. One calculator jumped between all these structures, which is the likely cause of any warning on its trajectory's energy.", "known_errors": ["Against 15 barriers of small molecules on Ru, Rh, Ir and NiAl, derived from measurements (three are those of functionals that match molecular beams, one of them RPBE), the mean absolute error was 0.41 eV (46% of the mean size) in rev-vdW-DF2, 0.50 (55%) in r²SCAN+rVV10, 0.35 (39%) in optB88-vdW and 0.16 (18%) in RPBE. On average rev-vdW-DF2 put the 7 from the gas 0.56 eV (77%) too low, the 5 splittings on the surface 0.29 eV (31%) too low and the 3 recombinations 0.28 eV (22%) too high. In rev-vdW-DF2, 29 differences between them of over 0.2 eV (0.87 on average) were 58% off, and 86% had the right sign. So rev-vdW-DF2 missed our pass mark (0.2 eV and 25%, with differences under 50% off and 85% right in sign). RPBE met it. Trends between faces are barely tested. No measured case had a halogen, a precursor or a large ligand, or was on Mo or a silicide.", "A random 162 steps were searched again on PET-MAD alone, about three times as hard and from another seed. In rev-vdW-DF2 its top was over 0.1 eV lower (about 14% of a typical barrier) in 24, and that much higher in 11. Only 10 of the lower ones were converged saddles that lead to the products, and those were at most 0.5 eV lower.", "As a test of the program alone, VASP made r²SCAN+rVV10 single points on the same structures for 1099 steps of smaller fragments without spin. Its barriers differed from our DFT code's by a mean 0.004 eV (0.6% of their mean size), and by at most 0.03."], "outcome": "The top is a saddle that was converged on DFT's forces, with a negative curvature along its mode. DFT relaxations from its two sides gave the structures before and after it. Those could stop at 0.05 eV/Å, so either may be a shelf and no true minimum.", "top_above_the_reactants_eV": {"rev-vdW-DF2": 0.33, "r²SCAN+rVV10": 0.27, "optB88-vdW": 0.42, "RPBE": 0.56, "range": "0.29 eV, 73% of their mean size (0.15 eV without RPBE)"}, "reaction_energy_eV": {"rev-vdW-DF2": -0.5, "r²SCAN+rVV10": -0.59, "optB88-vdW": -0.44, "RPBE": -0.21, "range": "0.38 eV, 87% of their mean size (0.15 eV without RPBE)", "signs": "agree"}, "rates": {"about": "By transition-state theory, at kT/h over the highest in free energy of the top and the two sides, with no tunnelling, diffusion or count of equivalent paths. Where two fragments meet, a constant is per site, and is to be multiplied by both coverages. The adsorbate's atoms vibrate harmonically on a rigid slab, with imaginary modes and those under 50 cm⁻¹ raised to that, which understates the entropy of what is loosely bound.", "°C": [200, 300, 400], "forward": {"rev-vdW-DF2_zero_point_change_to_the_top_eV": -0.12, "rev-vdW-DF2_prefactor_over_the_top_at_300_°C_per_s": "3.8e+12", "log10_rate_constant_per_s": {"rev-vdW-DF2": [10.3, 10.7, 11.0], "r²SCAN+rVV10": [10.9, 11.2, 11.5], "optB88-vdW": [9.3, 9.9, 10.4], "RPBE": [7.7, 8.6, 9.3], "range": [3.2, 2.6, 2.2], "range_without_RPBE": [1.6, 1.3, 1.1]}}, "backward": {"rev-vdW-DF2_zero_point_change_to_the_top_eV": 0.01, "rev-vdW-DF2_prefactor_over_the_top_at_300_°C_per_s": "1.1e+13", "log10_rate_constant_per_s": {"rev-vdW-DF2": [4.1, 5.7, 6.8], "r²SCAN+rVV10": [3.8, 5.4, 6.6], "optB88-vdW": [3.9, 5.5, 6.6], "RPBE": [4.7, 6.2, 7.2], "range": [0.9, 0.8, 0.6], "range_without_RPBE": [0.3, 0.3, 0.2]}}}, "in_rev-vdW-DF2": {"apart": {"cyclo[C(CH2CH3)CH2CH2CH2CH2]*": "C to 1 Ir", "cyclo[C(CH2CH3)CH2CH2CH2CH]*": "C to 1 Ir (×2)", "H*": "H to 1 Ir"}, "along_the_path": {"before": {"eV_against_the_top_on_the_structures_mesh": -0.29, "parting_C9–H11_Å": 1.14, "bonded": "C to 1 Ir"}, "top": {"eV_against_the_top_on_the_structures_mesh": 0.0, "parting_C9–H11_Å": 1.41, "bonded": "C to 1 Ir (×2); H to 1 Ir"}, "after": {"eV_against_the_top_on_the_structures_mesh": -0.64, "parting_C9–H11_Å": 2.58, "bonded": "C to 1 Ir (×2); H to 3 Ir"}}, "at_the_top": {"bonds_to_the_slab_Å": {"C8–Ir(s)": [2.17], "C9–Ir(s)": [2.34], "H11–Ir(s)": [1.63]}, "own_bonds_Å": {"C1–C5": 1.52, "C5–C8": 1.54, "C8–C9": 1.56, "C9–C12": 1.54, "C12–C15": 1.52, "C8–C18": 1.55, "C15–C18": 1.52}, "bader_charge_e": 0.04, "bader_charges_e": {"C1": 0.01, "C5": 0.05, "C8": -0.07, "C9": -0.1, "C12": 0.04, "C15": 0.03, "C18": 0.03}, "work_function_eV": {"clean": 5.75, "with_it": 4.52}, "d_band_centre_of_the_bonded_atoms_when_clean_eV": -2.13, "largest_move_of_a_slab_atom_Å": 0.19, "wavenumbers_cm-1": "542i 61 85 100 123 136 181 201 218 291 300 390 422 472 526 610 640 737 785 808 837 892 911 920 976 993 1023 1036 1060 1090 1095 1141 1181 1202 1243 1246 1255 1277 1290 1305 1352 1381 1388 1397 1409 1420 1424 2054 2583 2772 2821 2866 2889 2914 2947 2953 2964 2968 2983 3010", "structure_Å": "C1 0.00 0.00 3.17; H2 -0.03 -0.55 2.21; H3 -1.02 -0.05 3.59; H4 0.68 -0.56 3.83; C5 0.49 1.42 2.99; H6 1.47 1.42 2.48; H7 0.68 1.86 4.00; C8 -0.45 2.42 2.28; C9 0.23 3.83 2.39; H10 1.22 3.71 2.85; H11 0.82 4.86 1.63; C12 -0.71 4.71 3.23; H13 -0.69 5.78 2.94; H14 -0.39 4.65 4.29; C15 -2.08 4.07 3.08; H16 -2.81 4.37 3.84; H17 -2.54 4.40 2.10; C18 -1.79 2.58 3.05; H19 -2.61 1.98 2.62; H20 -1.64 2.22 4.08; Ir(s) -0.83 1.97 0.19; Ir(s) 0.48 4.33 0.12"}}, "run_times": ["a search for a fragment's poses with the learned potential PET-MAD (116 atoms): 437 s on 16 vCPUs (AMD EPYC).", "a search for a step's saddles with the learned potential PET-MAD (116 atoms): 579 s on 16 vCPUs (AMD EPYC).", "rev-vdW-DF2 search for a saddle and its ends in our DFT code, with the learned potential PET-MAD choosing the steps (116 atoms): 1,185 s on 16 vCPUs (AMD EPYC).", "rev-vdW-DF2 relaxation of a slab in our DFT code (96 atoms): 58 s on 16 vCPUs (AMD EPYC).", "rev-vdW-DF2 single point on a slab in our DFT code, with a search for lower electronic states, 3 runs (96 to 116 atoms): 37 to 555 s each on 16 vCPUs (AMD EPYC).", "r²SCAN+rVV10 single point on a slab in our DFT code, with a search for lower electronic states, 2 runs (96 to 116 atoms): 238 to 276 s each on 16 vCPUs (AMD EPYC).", "optB88-vdW single point on a slab in our DFT code, with a search for lower electronic states, 2 runs (96 to 116 atoms): 70 to 80 s each on 16 vCPUs (AMD EPYC).", "RPBE single point on a slab in our DFT code, with a search for lower electronic states, 2 runs (96 to 116 atoms): 52 to 58 s each on 16 vCPUs (AMD EPYC).", "rev-vdW-DF2 force constants of an adsorbate by finite differences in our DFT code, 4 runs (116 atoms): 665 to 935 s each on 16 vCPUs (AMD EPYC)."]}